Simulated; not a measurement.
{"formula": "Ba3Au4Zn2In2", "space_group": "P-3m1", "property": "Mössbauer parameters", "of": {"nucleus": "197Au"}, "method": {"name": "r²SCAN", "program": "dft", "known_error": "Those of linear gold(I) were 11 to 38% too small, and those of square-planar gold(III) up to 1.9 mm/s off, most of all where the measured one is near zero."}, "notes": ["Spin–orbit coupling is left out, which can move the gradients at and beside Au and In. In our tests it moved some heavy elements' by next to nothing, and Bi's in Bi₂Se₃ by over half.", "The line was fitted to shifts from −1.47 to +2.45 mm/s, so one outside that range may be further off."], "caution": "Some of these results are doubtful; see the notes after them.", "structure": {"cell": {"a": 4.687, "c": 16.503}, "sites": [["Ba", "1a", 0, 0, 0], ["Ba", "2c", 0, 0, 0.2719], ["Au", "2d", "1/3", "2/3", 0.1323], ["Au", "2d", "1/3", "2/3", 0.6037], ["Zn", "2d", "1/3", "2/3", 0.8649], ["In", "2d", "1/3", "2/3", 0.4349]], "relaxed_in": "r²SCAN", "starting_structure": "a calculated one from the Alexandria database"}, "values": {"sites": {"Au1": {"isomer_shift_mm_per_s": null, "quadrupole_splitting_mm_per_s": 3.1, "Vzz_1e21_V_per_m2": 29.2, "asymmetry": 0, "Vzz_axis": "along c"}, "Au2": {"isomer_shift_mm_per_s": null, "quadrupole_splitting_mm_per_s": 1.06, "Vzz_1e21_V_per_m2": 9.95, "asymmetry": 0, "Vzz_axis": "along c (towards a neighbouring In)"}}}, "ground_state": {"method": "r²SCAN", "program": "dft", "energy_above_hull_meV_per_atom": 88, "magnetic_order": "none"}, "notes_on_the_results": {"notes": ["The parameters are for atoms at rest. Velocities are for the γ ray of 77.3 keV. The splitting has the sign of eQVzz, for the ground level's tabulated quadrupole moment Q of +547 mb (Stone, IAEA, INDC(NDS)-0833, 2021). A site's number counts its element's sites in the structure's order.", "At Au1 the isomer shift comes out as +5.87 mm/s.", "At Au2 the isomer shift comes out as +5.80 mm/s.", "At Au2, a coarser mesh of k-points changes the quadrupole splitting by 0.06 mm/s.", "By Löwdin's projections in the DFT code, Au1's d orbitals hold 9.75 electrons, and dxy + dx²−y² − (dxz + dyz)/2 − dz² is −0.01, with z along the axis of Vzz; Au2's d orbitals hold 9.66 electrons, and dxy + dx²−y² − (dxz + dyz)/2 − dz² is +0.01, with z along the axis of Vzz. These counts move charge from anions to cations, so they compare only between sites with like neighbours, and to about 0.03 electron. A positive imbalance makes Vzz more positive, but uneven p orbitals, which aren't counted, often outweigh it.", "The isomer shift is against a source in Pt, from the density at the nucleus by a straight line that is fitted to the measured shifts of 12 sites. It misses those by nearly a fifth of their range, so the shift isn't given as a value."]}, "run_times": {"this_property": ["r²SCAN single point with electric field gradients (11 atoms, 784 k-points): 2.0 min on 4 vCPUs (Intel Xeon).", "r²SCAN single point with electric field gradients on a coarser k-mesh as a check (11 atoms, 324 k-points): 54 s on 4 vCPUs (Intel Xeon).", "r²SCAN single point (11 atoms, 324 k-points): 62 s on 4 vCPUs (Intel Xeon).", "Together these used 16 vCPU-minutes."]}}